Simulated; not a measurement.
{"formula": "Li2SnTeO6", "space_group": "Pnn2", "property": "quasiparticle band gap", "method": {"name": "G₀W₀ from r²SCAN, without phonons or spin–orbit coupling, but for the values that name the coupling", "program": "dft", "known_error": "In our tests on 25 oxides such as SnO₂, CaO and LaAlO₃, G₀W₀ from r²SCAN missed 12 measured band gaps by 0.4 eV on average, either way, and lay 0.3 above 13 edges of absorption."}, "notes": ["For the gap with spin–orbit coupling, each band edge is moved as the coupling moves it in r²SCAN.", "Excitons absorb light below this gap: by some tens of meV in a covalent semiconductor, by up to several tenths of an eV in an oxide, and by 1 to 4 eV where molecular ions or separate groups, such as NO₂⁻ or VO₄³⁻, hold them.", "The DFT code gives the quasiparticle levels, and our own scripts extrapolate them in plane waves and k-points and interpolate them onto a denser mesh of k-points.", "Coordinates of k are in the reciprocal axes of the conventional cell."], "caution": "Some of these results are doubtful; see the notes after them.", "structure": {"cell": {"a": 4.915, "b": 5.208, "c": 8.541}, "sites": [["Li", "2a", 0, 0, 0], ["Li", "2b", 0, 0.5, 0.3814], ["Sn", "2a", 0, 0, 0.5929], ["Te", "2b", 0, 0.5, 0.7837], ["O", "4c", 0.208, 0.1886, 0.7765], ["O", "4c", 0.2069, 0.6615, 0.6152], ["O", "4c", 0.266, 0.1601, 0.4362]], "relaxed_in": "r²SCAN", "starting_structure": "a measured one from the Crystallography Open Database"}, "values": {"band_gap_eV": 5.04, "gap_type": "direct, or nearly so", "valence_top_at": "Γ", "conduction_bottom_at": "Γ", "least_direct_gap_eV": 5.04, "numerical_error_eV": 0.07, "quasiparticle_weight_at_valence_top": 0.78, "quasiparticle_weight_at_conduction_bottom": 0.83, "gap_between_the_same_states_in_r²SCAN_eV": 3.09, "gap_between_the_same_states_with_bare_exchange_eV": 12.7, "band_gap_with_spin_orbit_eV": 5.05, "least_direct_gap_with_spin_orbit_eV": 5.05}, "measured": ["Measured: band gap 4.0 eV."], "ground_state": {"method": "r²SCAN", "program": "dft", "energy_above_hull_meV_per_atom": 0, "band_gap_eV": 3.09, "band_gap_with_spin_orbit_eV": 3.09, "magnetic_order": "none"}, "notes_on_the_results": {"notes": ["Other k-points, in another valley or along a flat band, lie so near an edge in energy that whether the gap is direct is too close to tell. Taken at face value, the valence band is 0.02 eV lower at a point near k = (0.02, 0.21, 0.04) than at Γ.", "On 32 k-points, with the screening and the empty bands cut off at 100 eV, G₀W₀'s gap is an unconverged 4.78 eV. Extrapolating the mesh, from 16 and 32 points, changes that by −0.01 eV. Extrapolating the basis, by runs with harder PAW files and cutoffs of up to 260 eV on a coarser mesh, and by a remainder that is fitted to higher cutoffs in small cells, changes it by +0.28 eV. The numerical error is about ±0.07 eV, mostly from the basis.", "Spin–orbit coupling changes r²SCAN's gap by under 0.02 eV.", "The remaining notes are on the crystal's structure and ground state.", "The crystal's relaxation moved far from the starting structure."]}, "run_times": {"this_property": ["G₀W₀@r²SCAN quasiparticle energies with their ground state, 4 runs (20 atoms): from 9 s (4 k-points, 568 bands, 100 eV screening cutoff) to 50 s (4 k-points, 1,132 bands, 165 eV screening cutoff) on 4 vCPUs (AMD EPYC), summing to 2.1 min.", "G₀W₀@r²SCAN quasiparticle energies with their ground state, 2 runs (20 atoms): 37 s (32 k-points, 568 bands, 100 eV screening cutoff) and 59 s (4 k-points, 2,161 bands, 260 eV screening cutoff) on 16 vCPUs (Intel Xeon).", "r²SCAN single point with band energies (20 atoms, 48 k-points, bands at 6 k-points): 23 s on 4 vCPUs (Intel Xeon Platinum 8175M).", "r²SCAN+SOC single point with band energies (20 atoms, 48 k-points, with a search for the band edges over many further k-points): 10 s on 16 vCPUs (AMD EPYC 9R45).", "Together these used 38 vCPU-minutes."]}}